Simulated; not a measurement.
{"formula": "BaWO4", "space_group": "I4_1/a", "property": "lattice thermal conductivity", "of": {"temperature_K": 600}, "method": {"name": "the phonons' Boltzmann equation with three-phonon, four-phonon and isotope scattering, and wave-like tunnelling between branches, on forces from r²SCAN", "program": "The DFT code, phono3py 4.13 and FourPhonon 1.3, with our own scripts for the force constants", "known_error": "In our test of r²SCAN near 300 K on 7 crystals with such strongly damped phonons, it was typically a factor of 1.4 from the measured value, and mostly too low."}, "notes": ["The crystal is taken as perfectly ordered, and any mixing of its elements on one kind of site, as in a solid solution, would usually lower the conductivity, and greatly if their masses differ widely.", "The conductivity is a mean over directions, for the perfect lattice as it is at 0 K, whether or not that survives to this temperature.", "The force constants were fitted to the forces in 118 randomly displaced supercells, with Born charges found by perturbation theory with r²SCAN.", "The strongest bonds set the cubic forces' share, which says little of a loosely held atom.", "The carriers' medians are weighted by the heat that each mode carries, and that of the free path needn't be the product of the other two. These medians follow whichever modes still carry the heat, so more scattering can raise them.", "Branches are counted from the lowest at each wavevector.", "The phonons' mesh has 810 wavevectors, and a listed mode's share of the heat is that of all its equivalent wavevectors together. The modes nearest Γ also stand for the longer waves that the mesh misses, so their shares, and those of the lowest frequencies, depend on the mesh. The four-phonon rates are sampled at random, so the lifetime and share of a mode that is scattered mostly that way can be far off.", "Tunnelling between branches is in the conductivity, and is left out of the shares of the heat and of the medians. Tunnelling isn't calculated again for any figure in grains, with one isotope or without four-phonon scattering.", "The grains' walls are taken to scatter every phonon.", "Wavevectors q are in the reciprocal axes of the conventional cell.", "The values leave out spin–orbit coupling.", "The remaining notes are on the crystal's structure and ground state.", "In a wide-gap oxide of Ti, V, Nb, Ta, Mo or W, the gap in r²SCAN is typically 0 to 15% below the measured edge of absorption, by our tests."], "caution": "Some of these results are doubtful; see the notes after them.", "structure": {"origin_choice": 2, "cell": {"a": 5.644, "c": 12.683}, "sites": [["Ba", "4a", 0, 0.25, 0.125], ["W", "4b", 0, 0.25, 0.625], ["O", "16f", 0.125, 0.0197, 0.7036]], "relaxed_in": "r²SCAN", "starting_structure": "a calculated one from the Materials Project"}, "values": {"conductivity_W_per_m_K": 1.4, "conductivity_by_axis_W_per_m_K": {"a": 1.4, "b": 1.4, "c": 1.3}, "isotopically_pure_conductivity_W_per_m_K": 1.4, "conductivity_in_100_nm_grains_W_per_m_K": 1.2, "lattice_thermal_diffusivity_mm2_per_s": 0.61, "isochoric_heat_capacity_MJ_per_m3_K": 2.26, "heat_carriers": {"median_free_path_nm": 8.9, "median_speed_km_per_s": 1.9, "median_lifetime_ps": 4.0, "percent_of_heat_capacity_that_carries_half_the_heat": 1.1}, "frequency_below_which_heat_is_carried_cm-1": {"50%": 43, "90%": 177}, "percent_of_heat_by_frequency_cm-1": {"0 to 50": 58, "50 to 100": 26, "100 to 150": 4, "150 to 200": 2, "200 to 250": 0, "250 to 300": 1, "300 to 350": 2, "350 to 400": 2, "over 400": 4}, "percent_of_heat_by_branch": {"1": 26, "2": 23, "3": 24, "4": 5, "5": 2, "6": 2, "7 to 36": 18}, "modes_that_carry_the_most_heat": [{"branch": 3, "at": "q = (1/9, 0, 0)", "equivalent_wavevectors": 4, "frequency_cm-1": 26, "speed_km_per_s": 4.0, "lifetime_ps": 16, "percent_of_heat": 4.9}, {"branch": 3, "at": "q = (1/9, 0, 1/5)", "equivalent_wavevectors": 8, "frequency_cm-1": 33, "speed_km_per_s": 3.8, "lifetime_ps": 7.9, "percent_of_heat": 3.4}, {"branch": 2, "at": "q = (1/9, 0, 0)", "equivalent_wavevectors": 4, "frequency_cm-1": 15, "speed_km_per_s": 2.9, "lifetime_ps": 16, "percent_of_heat": 2.6}, {"branch": 1, "at": "q = (1/9, 1/9, 0)", "equivalent_wavevectors": 4, "frequency_cm-1": 16, "speed_km_per_s": 2.4, "lifetime_ps": 26, "percent_of_heat": 2.4}, {"branch": 3, "at": "q = (0, 0, 1/5)", "equivalent_wavevectors": 2, "frequency_cm-1": 19, "speed_km_per_s": 3.6, "lifetime_ps": 24, "percent_of_heat": 2.1}, {"branch": 2, "at": "q = (1/9, 0, 1/5)", "equivalent_wavevectors": 8, "frequency_cm-1": 19, "speed_km_per_s": 2.5, "lifetime_ps": 11, "percent_of_heat": 2.1}, {"branch": 1, "at": "q = (1/9, 0, 1/5)", "equivalent_wavevectors": 8, "frequency_cm-1": 15, "speed_km_per_s": 1.8, "lifetime_ps": 20, "percent_of_heat": 1.9}, {"branch": 3, "at": "q = (1/9, 1/9, 1/5)", "equivalent_wavevectors": 8, "frequency_cm-1": 42, "speed_km_per_s": 3.7, "lifetime_ps": 5.0, "percent_of_heat": 1.9}], "heat_capacity_weighted_anharmonic_linewidth_percent_of_frequency": 5.4, "that_linewidth_without_four_phonon_scattering_percent": 3.5, "cubic_forces_at_classical_thermal_displacements_percent_of_harmonic": 21, "four_phonon_percent_of_heat_carrying_phonons_scattering": 18, "tunnelling_percent_of_conductivity": 23}, "measured": ["The measured thermal conductivity of the lattice is 2.26 W/(m K), along c, at 323 K, by the laser flash method, on a single crystal (Ge et al., Journal of Applied Physics, 2005).", "The measured thermal conductivity of the lattice is 2.32 W/(m K), in the basal plane, at 323 K, by the laser flash method, on a single crystal (Ge et al., Journal of Applied Physics, 2005).", "Defects scatter too, so a real sample's value tends to lie below a perfect crystal's."], "ground_state": {"method": "r²SCAN", "program": "dft", "energy_above_hull_meV_per_atom": 0, "magnetic_order": "none"}, "notes_on_the_results": {"notes": ["The conductivity would be 31% higher without four-phonon scattering, and unchanged in the relaxation-time approximation.", "Our own correction for the longest sound waves, which phono3py's mesh samples poorly, gives 9% of the conductivity.", "At 600 K its phonons are strongly damped. Heat then also shifts their frequencies, which is left out, and can change the value by a third or more.", "A separate calculation of its harmonic spectrum, by frozen waves, found no imaginary mode at its own wavevectors.", "The remaining notes are on the crystal's structure and ground state.", "The crystal's relaxation began in space group C2/c with 12 atoms in the primitive cell, and ended within 0.03 Å of the higher symmetry of space group I4_1/a."]}, "run_times": {"this_property": ["Drawing of randomly displaced supercells: 2 s on 4 vCPUs (AMD EPYC).", "r²SCAN single point, 56 runs: from 8 s (48 atoms, 2×2×2 k-mesh) to 38 s (60 atoms, 6 k-points) on 16 vCPUs, summing to 16 min.", "r²SCAN single point, 66 runs: from 11 s (36 atoms, 4 k-points) to 38 s (60 atoms, 4 k-points) on 4 vCPUs (AMD EPYC), summing to 28 min.", "r²SCAN DFPT permittivity and Born charges with their ground state (12 atoms, 45 k-points): 33 s on 16 vCPUs (AMD EPYC).", "phono3py and FourPhonon, phonon Boltzmann transport with three-phonon scattering and randomly sampled four-phonon processes, after a fit of force constants to given forces (12 atoms, 810 three-phonon q-points): 3.9 min on 16 vCPUs (AMD EPYC).", "Together these used 7.4 vCPU-hours."]}}